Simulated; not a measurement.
{"formula": "PbAlO(BO3)", "space_group": "Pnma", "property": "dielectric response", "method": {"name": "r²SCAN perturbation theory, at 0 K", "program": "dft", "known_error": "In our tests of r²SCAN on salts of Pb or Bi, without spin–orbit coupling, the static permittivity was typically 17% from the measured one and up to 68% (12 crystals), and no electronic permittivity under 10 was compared with a measurement."}, "notes": ["The indices and the reflectance, at normal incidence, hold well below the gap and above the vibrations, and the polarisability is by Clausius and Mossotti's relation. A single permittivity is a mean over directions, and the single index and the reflectance follow from the mean electronic permittivity. The principal indices are listed lowest first, and the birefringence is their spread.", "Tensors have x along a and y in the plane of a and b, and a Born tensor is that of the atom at its site's listed position, with a row for each direction of the field. An element's sites are numbered in the structure's order.", "The listed frequencies are harmonic, at Γ and transverse, with each degenerate set given once. Stability away from Γ wasn't calculated.", "The remaining notes are on the crystal's structure and ground state.", "The gap in r²SCAN is typically 20 to 30% too narrow, by our tests.", "With spin–orbit coupling a gap in r²SCAN is usually too narrow, so it needn't be nearer the real one than the gap without."], "caution": "Some of these results are doubtful; see the notes after them.", "values": {"static_permittivity": 11.9, "electronic_permittivity": 3.95, "ionic_permittivity": 7.96, "refractive_index": 1.99, "principal_refractive_indices": [1.932, 1.991, 2.042], "birefringence": 0.11, "reflectance_below_the_gap": 0.109, "electronic_polarisability_Å3_per_formula_unit": 9.62, "static_permittivity_tensor": [[15.7, 0, 0], [0, 10.7, 0], [0, 0, 9.31]], "electronic_permittivity_tensor": [[3.73, 0, 0], [0, 4.17, 0], [0, 0, 3.96]], "born_charges_e": [{"site": "Pb", "mean": 3.0, "tensor": [[3.56, 0, 0.49], [0, 2.6, 0], [0.19, 0, 2.85]]}, {"site": "Al", "mean": 3.12, "tensor": [[2.83, 0.1, -0.18], [0.11, 3.06, 0.05], [-0.02, 0.18, 3.47]]}, {"site": "B", "mean": 2.23, "tensor": [[1.34, 0, -1.15], [0, 3.44, 0], [-0.81, 0, 1.92]]}, {"site": "O1", "mean": -1.89, "tensor": [[-1.91, 0, 0.84], [0, -1.72, 0], [0.61, 0, -2.03]]}, {"site": "O2", "mean": -2.24, "tensor": [[-2.65, 0, 0.41], [0, -1.72, 0], [0.21, 0, -2.34]]}, {"site": "O3", "mean": -2.11, "tensor": [[-1.58, -0.46, -0.26], [-0.67, -2.83, 0.17], [-0.12, 0.04, -1.93]]}], "infrared_active_frequencies_cm-1": [88, 93, 106, 118, 178, 203, 214, 238, 275, 319, 319, 339, 381, 395, 402, 418, 430, 438, 497, 497, 516, 543, 655, 667, 670, 679, 686, 711, 726, 733, 961, 970, 1248, 1289, 1293], "permittivity_that_each_adds": [0.7, 0.11, 0.21, 2.18, 0.21, 0.28, 0.41, 0.6, 0.01, 0.01, 0.02, 0.18, 0.21, 0.32, 0.16, 0.56, 0.05, 0.65, 0.17, 0.0, 0.01, 0.13, 0.01, 0.04, 0.05, 0.09, 0.13, 0.0, 0.07, 0.04, 0.0, 0.0, 0.24, 0.05, 0.07], "other_optical_frequencies_cm-1": [58, 63, 80, 81, 104, 106, 120, 178, 179, 204, 217, 230, 232, 294, 297, 311, 317, 317, 330, 353, 363, 369, 375, 410, 426, 431, 482, 535, 540, 576, 604, 646, 652, 668, 675, 704, 706, 716, 744, 951, 968, 1238, 1244, 1245, 1250, 1344], "highest_polar_longitudinal_frequency_cm-1": 1361}, "structure": {"cell": {"a": 7.026, "b": 5.747, "c": 8.044}, "sites": [["Pb", "4c", 0.0688, 0.25, 0.362], ["Al", "4a", 0, 0, 0], ["B", "4c", 0.271, 0.25, 0.7571], ["O", "4c", 0.1642, 0.25, 0.9005], ["O", "4c", 0.4022, 0.25, 0.3888], ["O", "8d", 0.1729, 0.5437, 0.1842]], "relaxed_in": "r²SCAN", "starting_structure": "a measured one from the Crystallography Open Database"}, "ground_state": {"method": "r²SCAN", "program": "dft", "energy_above_hull_meV_per_atom": 0, "magnetic_order": "none"}, "notes_on_the_results": {"notes": ["The k-mesh may be coarse for the vibrations. It wasn't refined further, since a small error in their forces would change the static permittivity by under 4%.", "Of the 7.96 that the ions add to the mean permittivity, 2.18 comes from the vibration at 118 cm⁻¹ (kinetic energy 40% O, 37% Pb and 16% Al), 0.70 from that at 88 cm⁻¹ (87% Pb) and 0.65 from that at 438 cm⁻¹ (69% Al and 30% O). The polar vibrations' mean frequency, weighted by what each adds and taken over inverse squares, is 156 cm⁻¹.", "The lowest optical vibration's kinetic energy is 97% Pb, and the highest one's 70% B and 29% O.", "The structure's symmetry forbids piezoelectricity."]}, "run_times": {"this_property": ["r²SCAN DFPT Γ-point phonons, permittivity and Born charges with their ground state (28 atoms, 36 k-points, further k-points of its own for the field's response): 54 s on 16 vCPUs (AMD EPYC)."]}}